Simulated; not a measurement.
{"formula": "MgTiF6", "space_group": "R-3", "property": "phonon spectrum", "method": {"name": "harmonic phonons by finite displacements in r²SCAN", "program": "The DFT code for the forces and phonopy 4.13 for the interpolation, with our own scripts for the force constants and sums", "known_error": "In our tests of r²SCAN on insulators without moments, the highest optical frequency at Γ, without any longitudinal shift, was typically 1.3% from the measured one (91 crystals) and the entropy at 298 K 1.2% (62), with nine in ten within about 6 and 4%, but one soft polar mode was 30% too low."}, "notes": ["The force constants are from frozen waves at 4 distinct wavevectors, on a superlattice that is at least 10 Å across.", "The LO–TO splitting is from Born charges and ε∞ found by perturbation theory with r²SCAN.", "The optical frequencies at Γ are without the shift of the longitudinal modes.", "The sums over the modes are given whether or not the crystal survives to each temperature, and leave out anharmonicity and thermal expansion.", "An instability between the calculated wavevectors could be missed, as could a weak one to a uniform strain.", "The Debye temperature is that of a Debye spectrum with the same mean frequency, and can lie far from the usual one, which rests on the sound waves.", "The dispersion's lines are in the reciprocal axes of the conventional cell, and run from Γ up to the wave that doubles the primitive cell. A point with * is interpolated, which is least sure for the lowest branches, and can make a real mode imaginary. At ζ = 0 the longitudinal modes have their shift for that direction.", "Wavevectors q are in the reciprocal axes of the conventional cell.", "The remaining notes are on the crystal's structure and ground state.", "The gap of a halide in r²SCAN is typically 25 to 35% too narrow, by our tests."], "structure": {"cell": {"a": 5.241, "c": 13.344}, "sites": [["Mg", "3a", 0, 0, 0], ["Ti", "3b", 0, 0, 0.5], ["F", "18f", 0.0101, 0.425, 0.2475]], "relaxed_in": "r²SCAN", "starting_structure": "a calculated one from the Materials Project"}, "values": {"has_imaginary_modes": false, "highest_frequency_cm-1": 734, "optical_frequencies_at_gamma_cm-1": [79, 79, 138, 169, 169, 183, 247, 247, 247, 292, 303, 303, 406, 406, 406, 493, 493, 570, 570, 572, 666], "highest_longitudinal_frequency_at_gamma_cm-1": 734, "frequencies_at_zone_boundary_cm-1": {"q = (0, 1/2, 1)": [76, 77, 94, 132, 156, 164, 169, 170, 192, 224, 238, 246, 251, 264, 305, 415, 418, 431, 493, 585, 587, 590, 621, 651], "q = (1/2, 0, 1/2)": [90, 99, 114, 120, 131, 149, 176, 204, 221, 246, 264, 276, 298, 312, 338, 343, 353, 395, 526, 528, 540, 548, 678, 716], "q = (0, 0, 3/2)": [110, 110, 113, 113, 134, 148, 202, 202, 203, 257, 257, 264, 308, 308, 331, 351, 351, 392, 527, 527, 542, 542, 679, 725]}, "dispersion_cm-1": {"(ζ, 0, 0)": {"ζ = 0": [0, 0, 0, 79, 79, 138, 169, 170, 183, 247, 247, 292, 303, 303, 305, 406, 406, 426, 493, 493, 570, 572, 666, 731], "ζ = 3/8*": [77, 84, 107, 112, 128, 149, 167, 189, 205, 248, 264, 273, 281, 298, 314, 366, 389, 409, 508, 527, 556, 566, 674, 708], "ζ = 3/4*": [86, 98, 112, 124, 127, 157, 170, 195, 207, 242, 255, 269, 285, 307, 320, 348, 380, 420, 508, 526, 545, 590, 668, 700], "ζ = 9/8*": [84, 90, 113, 116, 120, 156, 181, 189, 196, 254, 256, 270, 293, 297, 314, 364, 386, 406, 507, 527, 555, 565, 672, 716], "ζ = 3/2": [76, 77, 94, 132, 156, 164, 169, 170, 192, 224, 238, 246, 251, 264, 305, 415, 418, 431, 493, 585, 587, 590, 621, 651]}, "(ζ, ζ, 0)": {"ζ = 0": [0, 0, 0, 79, 79, 138, 169, 170, 183, 247, 247, 292, 303, 303, 305, 406, 406, 426, 493, 493, 570, 572, 666, 731], "ζ = 1/6*": [58, 76, 87, 102, 113, 150, 166, 183, 197, 242, 261, 283, 288, 295, 327, 365, 390, 419, 502, 518, 551, 578, 673, 715], "ζ = 1/4*": [86, 97, 105, 123, 124, 151, 176, 187, 197, 246, 261, 274, 282, 301, 324, 345, 381, 423, 510, 525, 545, 589, 671, 696], "ζ = 1/3*": [99, 106, 113, 124, 139, 153, 175, 183, 195, 238, 255, 267, 273, 289, 297, 370, 398, 426, 512, 526, 562, 602, 661, 669], "ζ = 1/2": [76, 77, 94, 132, 156, 164, 169, 170, 192, 224, 238, 246, 251, 264, 305, 415, 418, 431, 493, 585, 587, 590, 621, 651]}, "(0, 0, ζ)": {"ζ = 0": [0, 0, 0, 79, 79, 138, 169, 169, 186, 247, 247, 292, 303, 303, 309, 406, 406, 426, 493, 493, 570, 570, 666, 734], "ζ = 3/8*": [38, 38, 53, 88, 88, 141, 172, 172, 184, 250, 250, 290, 301, 301, 312, 398, 398, 421, 498, 498, 567, 567, 668, 733], "ζ = 3/4*": [70, 70, 95, 105, 105, 152, 180, 180, 181, 257, 257, 282, 299, 299, 319, 380, 380, 410, 508, 508, 560, 560, 672, 730], "ζ = 9/8*": [95, 95, 116, 116, 122, 154, 192, 193, 193, 260, 260, 271, 302, 302, 327, 361, 361, 398, 520, 520, 549, 549, 677, 726], "ζ = 3/2": [110, 110, 113, 113, 134, 148, 202, 202, 203, 257, 257, 264, 308, 308, 331, 351, 351, 392, 527, 527, 542, 542, 679, 725]}}, "density_of_states": {"bin_width_cm-1": 40, "percent_of_modes": [0, 3, 12, 10, 11, 4, 13, 9, 2, 5, 6, 0, 5, 5, 6, 1, 5, 2, 0]}, "mean_frequency_cm-1": 317, "mean_frequency_by_element_cm-1": {"Mg": 338, "Ti": 375, "F": 303}, "debye_temperature_of_the_mean_frequency_K": 608, "widest_gap_cm-1": 62, "branch_groups": [{"branches": 18, "range_cm-1": [0, 431], "kinetic_energy_percent": {"F": 74, "Mg": 16}}, {"branches": 6, "range_cm-1": [493, 734], "kinetic_energy_percent": {"F": 78, "Ti": 20}}], "zero_point_energy_meV_per_atom": 58.9, "vibrational_free_energy_meV_per_atom": {"50 K": 59, "100 K": 57, "200 K": 46, "298 K": 28, "600 K": -67, "1000 K": -249}, "vibrational_entropy_J_per_K_mol_atoms": {"50 K": 1.4, "100 K": 5.6, "200 K": 14.6, "298 K": 21.9, "600 K": 37.3, "1000 K": 49.5}, "isochoric_heat_capacity_J_per_K_mol_atoms": {"50 K": 3.4, "100 K": 9.2, "200 K": 16.5, "298 K": 20.0, "600 K": 23.5, "1000 K": 24.4}, "isochoric_specific_heat_at_298_K_J_per_g_K": 0.861, "mean_on_site_force_constant_N_per_m": {"Mg": 182, "Ti": 520, "F": 142}, "rms_displacement_along_one_axis_at_298_K_Å": {"Mg": 0.085, "Ti": 0.077, "F": 0.119}, "rms_displacement_along_one_axis_at_0_K_Å": {"Mg": 0.051, "Ti": 0.04, "F": 0.066}, "rms_displacement_by_axis_at_298_K_Å": {"Mg": {"c": 0.084, "perpendicular to c": 0.086}, "Ti": {"c": 0.076, "perpendicular to c": 0.078}, "F": {"c": 0.121, "perpendicular to c": 0.118}}}, "ground_state": {"method": "r²SCAN", "program": "dft", "energy_above_hull_meV_per_atom": 0, "magnetic_order": "none"}, "notes_on_the_results": {"notes": ["The zone's boundary is listed only where a wave doubles the cell. The softest mode there has 57% of its kinetic energy on F, 28% on Ti and 14% on Mg. F moves furthest."]}, "run_times": {"this_property": ["r²SCAN single point, 43 runs: from 7 s (8 atoms, 128 k-points) to 22 s (16 atoms, 64 k-points) on 4 vCPUs (AMD EPYC), summing to 12 min.", "r²SCAN DFPT permittivity and Born charges with their ground state (8 atoms, 98 k-points, further k-points of its own for the field's response): 6 s on 16 vCPUs (AMD EPYC).", "phonopy, phonon spectrum and thermal properties from given force constants (8 atoms): 4 s on 4 vCPUs (AMD EPYC).", "phonopy, phonon density of states from given force constants (8 atoms): 3 s on 4 vCPUs (AMD EPYC).", "phonopy, phonon dispersion from given force constants (8 atoms): 2 s on 4 vCPUs (AMD EPYC).", "Together these used 51 vCPU-minutes."]}}